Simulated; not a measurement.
{"molecule": "GeMe3(NHMe)", "what": "The cross section and rate for the ionisation of trimethyl(methylamino)germane by electrons, with its polarisability, in the gas", "formula": "C4H13GeN", "ligands": {"Me": "methyl", "NHMe": "methylamido"}, "about": "Each species is calculated as one molecule in vacuum, in its lowest form found. Molecules are chosen to fill series, and some have never been made.", "series": ["The ions of MMe3(NHMe), in the gas", "The ions of Ge(NHMe)X3, in the gas", "The ions of GeMe3X, in the gas", "The ions of GeMe₄₋ₙ(NHMe)ₙ, in the gas"], "method": {"structure": "The lowest form found of the neutral, a singlet, from starts that the learned potential OrbMol-v2 proposed. It was relaxed in ωB97X-D3(BJ), in PySCF.", "cross_section": "The binary-encounter-Bethe (BEB) model of Kim and Rudd (Phys. Rev. A 50, 3954), a formula with no fitted constant, on the binding and kinetic energies of Hartree–Fock orbitals from PySCF 2.15.1. Those are in def2-TZVP. The level with the largest share (98%) of the orbital that ωB97X-D3(BJ)'s ion lacks is moved to ωB97M-V's vertical ionisation energy, as is any that lies above that, and the others keep Hartree–Fock's energies, which are often too deep. The rates depend strongly on those levels, so they're rougher than the peak. It's the total over all the ions that a collision gives, but leaves out excitation followed by autoionisation. Orbitals of like energies are listed together. Atoms beyond Ne have that basis uncontracted, and SBKJC core potentials, after Huo and Kim (Chem. Phys. Lett. 319, 576). Ionisation from those cores is left out.", "on_G₀W₀'s_levels": "The same sum, on ωB97X-D3(BJ)'s orbitals in that basis, with their binding energies from PySCF's G₀W₀ (density-fitted, by analytic continuation), and with no level moved. Each estimates a band of the photoelectron spectrum, without spin–orbit coupling, though beyond about 20 eV a real band often breaks up into satellites. Levels that DFT puts deeper than 40 eV only keep DFT's energies, and are marked so. A level's make-up is Löwdin's, in the free atoms' orbitals.", "dipole_and_polarisability": "ωB97M-V without its VV10 term, in PySCF, with all electrons in x2c-TZVPPall and diffuse functions. The polarisability is the electronic part alone, from the dipole in small static fields."}, "checks_against_measurements": ["On 13 measured peak cross sections of main-group molecules (etchants, CO2 and halides of Si, Ga, Ge and Sn), BEB on Hartree–Fock's levels is off by a mean of 1.54 Å² (20.6%), and it misses the limits that were set beforehand (20% in values, 50% in their differences, and 85% of those with the right sign). Its mean signed error is -9.8%, and its largest is 3.71 Å². Its differences between related molecules are 38% off, and 10 of the 11 that are clearly not zero have the right sign. On those 13, BEB on G₀W₀'s levels is off by 22.7%, and misses the limits too. On 7 more (alcohols, oxides of nitrogen and C2H2), which are too few to judge, the two are off by 12.5% and 20.6%, or 16.1% and 19.5% with a rough value for SiMe4.", "The rates, and the cross sections away from the peak, aren't checked.", "On 240 measured photoelectron bands up to 20 eV, of 50 small closed-shell molecules with no metal (matched in order), G₀W₀ is off by a mean of 0.24 eV (1.6%) and at most 1.0 eV, which passes the limit of 3% that was set beforehand. On 58 measured first bands of closed shells, many with heavy atoms, G₀W₀ is off by a mean of 0.15 eV (1.3%) and at most 0.5 eV, which passes the limit of 3% that was set beforehand. Radicals' aren't checked.", "On 16 measured polarisabilities (of hydrides, halides, three metallocenes and OsO4), ωB97M-V is off by a mean of 0.31 Å³ (3.6%), which passes the limit of 6% that was set beforehand, as do its trends. It had no case like this one, so this counts as unchecked."], "vertical_ionisation_energy_eV": {"ωB97M-V": 8.36, "PBE0-D3(BJ)": 8.14, "r²SCAN-D4": 8.01, "B2GP-PLYP-D3(BJ)": 8.35, "CCSD(T)": 8.43}, "Hartree–Fock_orbitals_[binding_eV,kinetic_eV,electrons]": [[9.6, 40.2, 2, "moved to the ionisation energy"], [11.3, 28.3, 4], [12.4, 34.7, 2], [14.5, 27.6, 6], [14.7, 26.3, 2], [15.1, 24.7, 4], [15.4, 26.5, 2], [15.7, 24.6, 2], [16.6, 30.3, 2], [18.2, 25.0, 2], [23.9, 37.5, 2], [24.9, 32.8, 4], [26.1, 28.9, 2], [31.1, 45.8, 2], [305.2, 435.9, 8], [422.3, 601.9, 2]], "BEB_cross_section_Å²": {"10 eV": 0.292, "12 eV": 0.786, "15 eV": 2.15, "20 eV": 6.14, "30 eV": 11.9, "50 eV": 16.6, "70 eV": 17.5, "100 eV": 16.9, "200 eV": 13.2, "500 eV": 7.66, "1000 eV": 4.62}, "its_peak": {"eV": 72, "Å²": 17.5}, "BEB_rate_coefficient_for_Maxwellian_electrons_m³_per_s": {"kT = 2 eV": {"value": 4.8e-16, "with_the_methods'_highest_and_lowest_ionisation_energies": [4.6e-16, 5.6e-16]}, "kT = 3 eV": {"value": 3.5e-15, "with_the_methods'_highest_and_lowest_ionisation_energies": [3.5e-15, 3.8e-15]}, "kT = 5 eV": {"value": 2.2e-14, "with_the_methods'_highest_and_lowest_ionisation_energies": [2.2e-14, 2.3e-14]}, "kT = 10 eV": {"value": 1.2e-13, "with_the_methods'_highest_and_lowest_ionisation_energies": [1.2e-13, 1.2e-13]}}, "on_G₀W₀'s_levels": {"G₀W₀_levels_[binding_eV,kinetic_eV,electrons,make-up]": [[8.6, 41.9, 2, "71% N 2p"], [10.7, 28.9, 4, "63% C 2p"], [11.6, 35.4, 2, "34% N 2p, 30% C 2p"], [13.7, 28.2, 6, "56% C 2p, 37% H 1s"], [13.9, 27.0, 2, "58% C 2p, 38% H 1s"], [14.3, 25.6, 6, "56% C 2p, 33% H 1s"], [14.7, 24.9, 2, "55% C 2p, 28% H 1s"], [15.4, 31.2, 2, "41% C 2p, 27% N 2p"], [16.8, 25.1, 2, "32% C 2p, 28% N 2p"], [21.3, 38.7, 2, "35% H 1s, 32% C 2s"], [22.0, 33.7, 4, "51% C 2s, 38% H 1s"], [22.9, 28.9, 2, "48% C 2s, 32% H 1s"], [26.7, 46.1, 2, "47% N 2s"], [279.2, 435.5, 8, "99% C 1s", "DFT's"], [391.1, 601.4, 2, "100% N 1s", "DFT's"]], "BEB_cross_section_Å²": {"10 eV": 0.214, "12 eV": 0.888, "15 eV": 2.74, "20 eV": 7.28, "30 eV": 13.6, "50 eV": 18.4, "70 eV": 19.3, "100 eV": 18.5, "200 eV": 14.4, "500 eV": 8.27, "1000 eV": 4.97}, "its_peak": {"eV": 70, "Å²": 19.3}, "BEB_rate_coefficient_for_Maxwellian_electrons_m³_per_s": {"kT = 2 eV": 5.2e-16, "kT = 3 eV": 4e-15, "kT = 5 eV": 2.6e-14, "kT = 10 eV": 1.4e-13}, "agreement": "Its first level, at 8.65 eV, is 3% above ωB97M-V's vertical ionisation energy. Its peak is 10% above that on Hartree–Fock's levels, and its rate at kT = 3 eV is 15% above theirs."}, "in_ωB97M-V": {"dipole_moment_D": 0.8, "mean_polarisability_Å³": 13.5}, "atoms_in_ωB97X-D3(BJ)_Å": "Ge 0.000 0.000 0.000; C 0.086 0.343 -1.925; H -0.924 0.489 -2.339; H 0.557 -0.501 -2.452; H 0.674 1.250 -2.133; C -0.953 -1.660 0.356; H -0.996 -1.853 1.438; H -1.982 -1.606 -0.031; H -0.451 -2.511 -0.130; C -0.837 1.518 0.889; H -0.876 1.349 1.975; H -1.863 1.664 0.517; H -0.274 2.444 0.701; C 2.672 0.838 0.478; N 1.686 -0.203 0.732; H 2.247 1.820 0.741; H 3.563 0.698 1.112; H 3.016 0.901 -0.575; H 2.074 -1.125 0.581", "run_times": ["ωB97X-D3(BJ) relaxations of a neutral species, with its vibrations, and its single points in four functionals and with spin–orbit coupling, and its ions at that structure, its Hartree–Fock orbitals and its dipole in small fields, in PySCF (19 atoms): 536 s on 8 vCPUs (AMD EPYC).", "ωB97X-D3(BJ) single points of a neutral and its cation, with the neutral's Hartree–Fock orbitals and G0W0 levels, in PySCF (19 atoms): 98 s on 8 vCPUs (AMD EPYC)."]}